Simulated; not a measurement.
{"formula": "LiWSbO6", "space_group": "Pbcn", "property": "Mössbauer parameters", "of": {"nucleus": "121Sb"}, "method": {"name": "r²SCAN", "program": "dft", "known_error": "In our tests its isomer shifts missed 16 measured ones by 0.5 mm/s on average, and its quadrupole couplings missed 83 measured ones of various elements, three of them Sb's, by 10% in the median."}, "notes": ["The parameters are for atoms at rest. Velocities are for the γ ray of 37.13 keV. The coupling is eQVzz, for the ground level's tabulated quadrupole moment Q of −543 mb (Stone, IAEA, INDC(NDS)-0833, 2021).", "The isomer shift is against InSb, from the density at the nucleus by a straight line that is fitted to the measured shifts of 16 sites. In our tests that line put InSb itself at +0.47 mm/s, and not at zero. How well it ranks similar crystals hasn't been tested.", "Spin–orbit coupling is left out, which can move the gradients at and beside W and Sb. In our tests it moved some heavy elements' by next to nothing, and Bi's in Bi₂Se₃ by over half.", "Where the asymmetry is near 1, the signs and Vzz's axis say little.", "The remaining notes are on the crystal's structure and ground state.", "In a wide-gap oxide of Ti, V, Nb, Ta, Mo or W, the gap in r²SCAN is typically 0 to 15% below the measured edge of absorption, by our tests."], "values": {"sites": {"Sb": {"isomer_shift_mm_per_s": 8.16, "quadrupole_coupling_mm_per_s": -2.43, "Vzz_1e21_V_per_m2": 5.54, "asymmetry": 0.87, "Vzz_axis": "at 76° to its shortest bond (to O)"}}}, "structure": {"cell": {"a": 4.683, "b": 17.485, "c": 4.992}, "sites": [["Li", "4c", 0, 0.0492, 0.25], ["W", "4c", 0, 0.3987, 0.25], ["Sb", "4c", 0, 0.7184, 0.25], ["O", "8d", 0.2047, 0.3646, 0.5584], ["O", "8d", 0.2431, 0.2933, 0.0777], ["O", "8d", 0.2475, 0.0415, 0.6047]], "relaxed_in": "r²SCAN", "starting_structure": "a calculated one from the Materials Project"}, "ground_state": {"method": "r²SCAN", "program": "dft", "energy_above_hull_meV_per_atom": 0, "magnetic_order": "none"}, "notes_on_the_results": {"notes": ["By Löwdin's projections, Sb's valence shell holds 0.99 s and 1.73 p electrons, of which the p orbital along the axis of Vzz holds 0.58 electrons, and the two across it 0.58 each on average. These counts move charge from anions to cations, so they compare only between sites with like neighbours, and to about 0.03 electron. In our tests an imbalance of under 0.2 electron followed the gradient poorly. In a few test crystals an s electron was worth about −19 mm/s of shift, and a p electron +1."]}, "run_times": {"this_property": ["r²SCAN single point with electric field gradients (36 atoms, 112 k-points): 13 s on 16 vCPUs (AMD EPYC).", "r²SCAN single point (36 atoms, 112 k-points): 19 s on 16 vCPUs (AMD EPYC).", "Together these used 8.5 vCPU-minutes."]}}